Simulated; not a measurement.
{"formula": "Zr4NiCu", "space_group": "Cmmm", "property": "Bader charges", "method": {"name": "r²SCAN, with Bader's analysis of the density", "program": "our DFT code", "known_error": "In our tests on over 100 crystals, our DFT code's and VASP's mean charges of an element differed by 0.01 e in the median, and by about 0.3 e at most, in perchlorates, where our DFT code's match a calculation with all the electrons."}, "notes": ["A Bader charge is not an oxidation state: in a salt it's usually smaller, and in an alloy it also counts how the atoms share the space.", "Our own script averages the atoms' charges, and gives any maximum of the density on a bond between two like atoms of a non-metal or metalloid to those atoms.", "Electrons between the atoms, as in an electride, count as an atom's unless the density has a maximum there.", "The remaining notes are on the crystal's structure and ground state.", "r²SCAN can give a metal moments that are too large, or that the real one lacks, and can choose the wrong order."], "caution": "Some of these results are doubtful; see the notes after them.", "structure": {"cell": {"a": 4.543, "b": 10.995, "c": 4.545}, "sites": [["Zr", "4i", 0, 0.3481, 0], ["Zr", "4j", 0, 0.1524, 0.5], ["Ni", "2a", 0, 0, 0], ["Cu", "2c", 0.5, 0, 0.5]], "relaxed_in": "r²SCAN", "starting_structure": "a calculated one from the Open Quantum Materials Database"}, "values": {"mean_charges_e": {"Zr": null, "Ni": -1.42, "Cu": -1.22}, "mean_basin_volumes_Å3": {"Zr": 18.1, "Ni": 20.0, "Cu": 19.0}, "electrons_outside_the_atoms_per_formula_unit": null}, "ground_state": {"method": "r²SCAN", "program": "our DFT code", "energy_above_hull_meV_per_atom": 37, "magnetic_order": "antiferromagnetic"}, "notes_on_the_results": {"notes": ["The density has maxima away from the nuclei, whose 0.44 electrons per formula unit belong to no atom.", "Some are so faint that a small change of the density could remove them. Zr has +0.77 e with them and about +0.66 without, so its charge is not settled.", "The remaining notes are on the crystal's structure and ground state.", "Another structure of this formula, one from Alexandria in space group P4/mcc, lies 30 meV per atom below the crystal."]}, "run_times": {"this_property": ["Our DFT code, r²SCAN single point with Bader charges (12 atoms, 432 k-points, spin-polarised): 59 s on 16 vCPUs (Intel Xeon)."]}}